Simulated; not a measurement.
{"conductor": "MoP (WC type)", "boundary": "(20-23) twin boundary", "disorientation_deg": 93, "series": ["The resistance of grain boundaries in MoP (WC type): twins by 180° on planes through [1-210]", "The resistance of grain boundaries in MoP (WC type): twins by 180° about the boundary's normal", "The resistance of the (20-23) twin boundary in WC type conductors"], "method": "Landauer transmission at zero bias between two semi-infinite perfect crystals, from plane-wave PAW DFT in our DFT code, in r²SCAN, PBEsol and LAK (the meta-GGA of Lebeda, Aschebrock and Kümmel), all on one structure. The junction's potential comes from a slab of 116 atoms, with about 15 Å or more of each crystal, k-points that span 57 Å or more, Fermi–Dirac occupations at 300 K and no search for lower electronic states. Each crystal's potential comes from a bulk run of its own. The plane waves fade out smoothly around 450 eV in r²SCAN, 300 eV in PBEsol and 570 eV in LAK. The conductance per area, G, is averaged over the electrons' energies at 300 K, with the atoms at rest, and is summed over 396 inequivalent k-points in r²SCAN, which the program refined. With G₁ and G₂ the perfect crystals' ballistic conductances, the specific resistance is 1/G − (1/G₁ + 1/G₂)/2, a formula that takes the arriving electrons' directions to be randomised. 1 fΩ m² is 10⁻¹⁵ Ω m². In r²SCAN, PBEsol and LAK we left out the program's second self-consistent run, at 300 K and on refined k-points.", "structure_found_by": "The clean boundary is flat, ordered and at 0 K. 718 trials on interatomic potentials, ranked by the learned potential PET-MAD, proposed its forms, at the crystal's own composition. r²SCAN relaxed the best in a periodic bicrystal, whose boundaries are about 12 Å apart, and this is the lowest that ended soundly, or the simplest that ties with it. It was then set between two perfect crystals at r²SCAN's lattice, which were held at the offset of that bicrystal's grains, and r²SCAN relaxed the 19 Å between them again, in a slab with about 7 Å or more of each.", "tests": "On 15 ordered grain boundaries in 11 conductors, 25 Å of each crystal in the slab changed the resistance by at most 0.5%. Relaxing a region about 10 Å thicker around each of those boundaries changed its resistance by at most 2%. As a second code, SIESTA with TBtrans repeated 200 of our smaller ordered boundaries in PBEsol, on the same structures and by the same formula. Of those, 95 had a guest, and 183 were drawn at random. It gave no result on 2 more. Our DFT code's whole resistance differed from SIESTA's by a median 1.3%, and by at most 20%.", "lab_check": "We found no usable measurement of the resistance of a boundary or fault in such a compound. On elemental metals' clean boundaries this method missed its lab check, as in earlier studies, since real polycrystals resisted up to several times as much.", "results": {"r²SCAN": {"specific_resistance_fOhm_m2": 2.03, "conductance_per_fOhm_m2": 0.2909, "perfect_crystal's_ballistic_conductance_per_fOhm_m2": 0.711, "percent_of_channels_reflected": 59.1, "program's_estimate_of_the_k_sum's_error_in_the_conductance_percent": 0.6}, "PBEsol": {"specific_resistance_fOhm_m2": 1.91, "conductance_per_fOhm_m2": 0.3043, "perfect_crystal's_ballistic_conductance_per_fOhm_m2": 0.728, "percent_of_channels_reflected": 58.2, "program's_estimate_of_the_k_sum's_error_in_the_conductance_percent": 0.6}, "LAK": {"specific_resistance_fOhm_m2": 2.16, "conductance_per_fOhm_m2": 0.2783, "perfect_crystal's_ballistic_conductance_per_fOhm_m2": 0.696, "percent_of_channels_reflected": 60.0, "program's_estimate_of_the_k_sum's_error_in_the_conductance_percent": 0.7}}, "range_across_methods_as_percent_of_their_mean": 12.0, "resistivity_that_one_such_boundary_across_a_line_every_10_nm_would_add_uOhm_cm": {"r²SCAN": 20.3, "PBEsol": 19.1, "LAK": 21.6}, "copper_calculated_likewise": {"boundary": "Σ5 (210)[001] symmetric tilt boundary", "specific_resistance_fOhm_m2": {"r²SCAN": 0.142, "PBEsol": 0.14, "LAK": 0.146}, "this_boundary's_over_that": {"r²SCAN": 14, "PBEsol": 14, "LAK": 15}}, "the_boundary": {"about": "In r²SCAN, for the clean boundary in the periodic bicrystal. A bond joins unlike atoms within 3.07 Å. An atom is disturbed if its neighbours lie, as a root mean square, over a tenth of the shortest bond from their places in either grain.", "lattice_constants_A": [3.235, 3.235, 3.181], "energy_J_m2": 1.232, "excess_volume_A3_per_A2": 0.2, "repeat's_area_A2": 34.1, "the_boundary's_plane_is": "no mirror or glide plane", "disturbed_atoms_per_nm2": 35.2, "net_bonds_missing_per_nm2": 8.8, "shortest_distances_A": {"bicrystal": {"Mo–Mo": 2.84, "Mo–P": 2.38, "P–P": 2.29}, "bulk": {"Mo–Mo": 3.18, "Mo–P": 2.45, "P–P": 3.18}}}, "its_electrons": {"method": "r²SCAN", "percent_reflected_at_0.15_eV_below_the_Fermi_level_at_it_and_0.15_eV_above": [58, 59, 57], "least_and_most_Bader_charge_e": {"between_the_crystals": {"Mo": [0.7, 0.83], "P": [-0.98, -0.52]}, "in_the_lower_crystal": {"Mo": 0.81, "P": -0.81}}}, "structure": {"repeat_in_the_plane_A": [[3.2352, 0.0, 0.0], [-1.6176, 10.542, 0.0]], "lower_crystal": {"fills_the_heights_below_A": 2.735, "vectors_A": [[-3.2352, 0.0, 0.0], [1.6176, -10.542, 0.0], [1.6176, -4.154, 0.8455]], "atoms_A": [["Mo", 0.809, 9.186, 3.933], ["P", -0.809, 8.971, 5.765]]}, "atoms_between_A": [["Mo", 0.809, 2.8, 3.088], ["P", 0.809, 0.344, 3.218], ["Mo", 0.809, 9.177, 3.927], ["P", 0.809, 6.725, 4.086], ["Mo", 2.426, 5.03, 4.792], ["P", 2.426, 2.582, 4.915], ["Mo", 0.809, 0.87, 5.6], ["P", -0.809, 8.954, 5.753], ["Mo", 0.809, 7.265, 6.491], ["P", 0.809, 4.826, 6.653], ["Mo", 2.426, 3.111, 7.31], ["P", 2.426, 0.653, 7.409], ["Mo", -0.809, 9.48, 8.119], ["P", -0.809, 7.045, 8.354], ["Mo", 0.809, 5.348, 9.055], ["P", 0.809, 2.916, 9.116], ["Mo", 2.426, 1.179, 9.807], ["P", 0.809, 9.318, 9.955], ["Mo", -0.809, 7.655, 10.771], ["P", 2.426, 5.047, 10.995], ["Mo", 0.809, 3.298, 11.482], ["P", 0.809, 0.794, 11.536], ["P", 0.809, 8.245, 12.635], ["Mo", 0.809, 5.861, 12.703], ["Mo", -0.809, 9.909, 13.492], ["P", 0.809, 1.889, 13.549], ["Mo", 2.426, 3.579, 14.199], ["P", -0.809, 6.044, 14.465], ["Mo", 0.809, 7.765, 15.126], ["P", 0.809, 10.185, 15.265], ["Mo", 0.809, 1.355, 15.967], ["P", 0.809, 3.784, 16.087], ["Mo", -0.809, 5.477, 16.817], ["P", -0.809, 7.957, 16.953], ["Mo", 0.809, 9.67, 17.666], ["P", 2.426, 1.568, 17.795], ["Mo", 0.809, 3.275, 18.497], ["P", 0.809, 5.72, 18.652], ["Mo", -0.809, 7.424, 19.344], ["P", -0.809, 9.881, 19.49], ["Mo", 2.426, 1.045, 20.194], ["P", 2.426, 3.49, 20.335], ["Mo", 0.809, 5.191, 21.042], ["P", 0.809, 7.646, 21.181]], "upper_crystal": {"fills_the_heights_above_A": 21.532, "vectors_A": [[3.2352, 0.0, 0.0], [-1.6176, 10.542, 0.0], [-1.6176, 4.154, 0.8455]], "atoms_A": [["Mo", 0.809, 1.356, 15.965], ["P", 2.426, 1.571, 17.797]]}}, "run_times": ["r²SCAN relaxation between two leads, in our DFT code (76 atoms): 13 s on one H100.", "r²SCAN transmission in our DFT code (116 atoms): 83 s on one H100.", "PBEsol transmission in our DFT code (116 atoms): 70 s on one H100.", "LAK transmission in our DFT code (116 atoms): 94 s on one H100."]}